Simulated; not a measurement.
{"formula": "Nb2RhIr3", "space_group": "Cmmm", "property": "orbital make-up of the electronic states", "method": {"name": "r²SCAN, with Löwdin's projections of the states", "program": "our DFT code", "known_error": "In our tests on 61 crystals, our DFT code and VASP agreed within 0.05 eV on a centre and 1 point on a share nine times in ten, but another choice of orbitals often changes a share by 10 to 60% of itself, and typically moves a centre by 0.1 eV, or by 0.3 for an early metal's d and 0.7 for a metal's p."}, "notes": ["Our DFT code projects the states on free atoms' orbitals, made orthogonal by Löwdin's method, and our own script averages over energy, so counts and shares are approximate.", "A shell's centre is the mean energy of the middle 80% of its filled states, over all its element's atoms, and its marks are the means around their 10% and 90% points. Its count includes its share of the bonds, so a formally empty shell has one too.", "Energies are from the Fermi level, and states are counted down to −12 eV, or −17 for Nb 4d. A shell may have gaps between its marks, so its centre is a mean and needn't be a level. Weight in a distant band can pull a mark far out, and the centre too.", "Densities of states are of both spins, and are converged to about 5%, except beside narrow peaks and in dips. Those at the Fermi level are averaged over about 0.1 eV, so beside a steep edge they take in its tail.", "The rest of the states lies in shells that aren't named, such as most elements' outer s, or in no orbital, as between the atoms. Most metals' empty p shells aren't projected on, so their neighbours' counts and shares take in part of that weight.", "These states are calculated without spin–orbit coupling, which would split Ir 5d."], "structure": {"cell": {"a": 3.93, "b": 12.019, "c": 3.85}, "sites": [["Nb", "4i", 0, 0.3439, 0], ["Rh", "2a", 0, 0, 0], ["Ir", "2c", 0.5, 0, 0.5], ["Ir", "4j", 0, 0.1657, 0.5]], "relaxed_in": "r²SCAN", "starting_structure": "a calculated one from the Alexandria database"}, "values": {"filled_shells": {"Nb 4d": {"electrons_per_atom": 4.1, "centre_eV": -3.58, "lower_mark_eV": -6.2, "upper_mark_eV": -1.0}, "Rh 4d": {"electrons_per_atom": 8.2, "centre_eV": -3.47, "lower_mark_eV": -5.9, "upper_mark_eV": -1.3}, "Ir 5d": {"electrons_per_atom": 7.9, "centre_eV": -3.61, "lower_mark_eV": -5.9, "upper_mark_eV": -1.3}}, "states_at_the_fermi_level_per_eV_per_atom": 0.51, "mean_states_per_eV_per_atom_in_ranges_from_the_fermi_level": {"−1.5 to 0 eV": 0.66, "−0.3 to 0 eV": 0.41, "0 to 0.3 eV": 0.66, "0 to 1.5 eV": 0.89}, "shares_at_the_fermi_level_percent": {"Nb 4d": 43, "Ir 5d": 36, "Rh 4d": 12, "the rest": 8}, "states_at_the_fermi_level_per_eV_per_atom_of_its_element": {"Nb 4d": 0.66, "Rh 4d": 0.36, "Ir 5d": 0.37}}, "ground_state": {"method": "r²SCAN", "program": "our DFT code", "energy_above_hull_meV_per_atom": 3, "magnetic_order": "none"}, "notes_on_the_results": {"notes": ["Within 1.5 eV of the Fermi level the density of states, per eV and atom and averaged over about 0.1 eV, is highest (1.27) at +1.25 eV. Within 1.5 eV of the Fermi level it is lowest (0.38) at −0.20 eV."]}, "run_times": {"this_property": ["Our DFT code, r²SCAN single point with density of states (6 atoms, 900 k-points, 5,508-point k-mesh for the density of states): 30 s on 16 vCPUs (AMD EPYC)."]}}